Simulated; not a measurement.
{"formula": "NaTi3F10", "space_group": "Fdd2", "property": "Bader charges", "method": {"name": "r²SCAN+U (U = 1.4 eV on Ti), with Bader's analysis of the density", "program": "our DFT code", "known_error": "In our tests on over 100 crystals, our DFT code's and VASP's mean charges of an element differed by 0.01 e in the median, and by about 0.3 e at most, in perchlorates, where our DFT code's match a calculation with all the electrons."}, "notes": ["A Bader charge is not an oxidation state: in a salt it's usually smaller, and in an alloy it also counts how the atoms share the space.", "Our own script averages the atoms' charges, and gives any maximum of the density on a bond between two like atoms of a non-metal or metalloid to those atoms.", "The remaining notes are on the crystal's structure and ground state.", "In our tests on five chlorides and bromides, the gap in r²SCAN with a U was up to 1.5 eV too narrow. We have tested no fluoride, whose gap may be several eV too narrow.", "r²SCAN+U can choose the wrong magnetic order, or give one to a crystal that really has none.", "A U can give moments to a compound with one d electron that really has none, as it does the metal SrVO₃, and VO₂, whose ions really pair."], "structure": {"cell": {"a": 13.39, "b": 15.861, "c": 7.582}, "sites": [["Na", "8a", 0, 0, 0], ["Ti", "8a", 0, 0, 0.4669], ["Ti", "16b", 0.0011, 0.2509, 0.463], ["F", "16b", 0.0009, 0.127, 0.4659], ["F", "16b", 0.0031, 0.3667, 0.4603], ["F", "16b", 0.052, 0.2484, 0.2126], ["F", "16b", 0.1015, 0.4969, 0.7783], ["F", "16b", 0.1064, 0.0023, 0.6404]], "relaxed_in": "r²SCAN+U (U = 1.4 eV on Ti)", "starting_structure": "a calculated one from the Materials Project"}, "values": {"mean_charges_e": {"Na": 0.92, "Ti": 2.23, "F": -0.76}, "mean_basin_volumes_Å3": {"Na": 9.2, "Ti": 8.1, "F": 16.6}}, "ground_state": {"method": "r²SCAN+U", "program": "our DFT code", "energy_above_hull_meV_per_atom": 8, "magnetic_order": "ferromagnetic"}, "run_times": {"this_property": ["Our DFT code, r²SCAN+U single point with Bader charges (28 atoms, 192 k-points, spin-polarised): 2.4 min on 16 vCPUs (Intel Xeon)."]}}